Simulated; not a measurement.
{"series": "XPS lines: the passivants of one N vacancy (at N133, a vacancy of N) in a stack of SiO₂ on the polar faces of GaN, by the passivant", "what_changes": "the passivant. The atom with the hole differs too, as each member says", "about": "These values are gathered from the members' own records, and the series may have further members that aren't given here. A pair of members is compared in the methods that have both. The methods disagree on it if two put it in opposite orders, each by more than any stated margin, and it's otherwise too close to tell if one is within that margin. Signs are counted likewise. A percentage is null where the mean size is within the margin. Agreement between methods doesn't show that they're right.", "quantities": [{"quantity": "the change that the defect makes in an atom's Ga 2p binding energy, in eV, with the defect in charge 0", "methods_and_checks": ["XPS binding energies by ΔSCF in VASP 6.6.1, with plane waves to 420 eV and PAW potentials, in the screened hybrid HSE06, the meta-GGA r²SCAN and the GGA PBEsol, each self-consistent. A binding energy is the total energy with one core electron taken from one atom, less the ground state's, with the atoms held. The valence electrons relax about the hole. The hole is spherical and has no spin, and the other core electrons are frozen, so there are no multiplets, spin–orbit splittings, satellites or widths. The structures were relaxed beforehand in our DFT code's HSE06. The runs have the one k-point (¼, ¼, ¼). The electron leaves the cell, and the hole's periodic images are removed by this study's own solution of Komsa and Pasquarello's model, with the layers' calculated optical permittivities. That leaves a lone hole at its nearest interface, with the thick layer on each side going on for ever, and with any layer of under 8.5 Å between them as it is. No layer has free carriers. The defect has the lowest form that a search found near its site, from starts that were built by rule or proposed by learned potentials. It's named as it was built, and its bonds show what it became. Only a few of the added and near atoms have a hole. Most near ones were picked for a bond to an added atom or for the largest change of their potential in our DFT code, so they aren't typical. Each charge has the spin that a search for lower electronic states found in our DFT code, and keeps it with the hole. Of the charges that stayed at the defect, those given are up to three that HSE06 has lowest as the Fermi level crosses the gap of GaN, with the one at its top, and the neutral one of a bare O vacancy. None under −4 was tried, and those over +4 only for some impurities and added protons. The defect's own images are removed by that model too, with static permittivities, and its cell is lined up with the clean stack at the far atoms. Each binding energy is calculated as a difference from the same line in a gas. A shift uses no measured value. The valence edge of GaN is its bulk's, at the layer's middle in the clean stack, in each functional's own bands, and a crystal's includes spin–orbit coupling. Its distance from this cell's last filled level is our DFT code's, with r²SCAN's for PBEsol. A measurement from the Fermi level is higher by that level's height over the edge. Against measurements, this study's HSE06 values (r²SCAN's at metals) were off on average by 0.32 eV (28.4%) in 55 shifts of atoms at interfaces or defects (with the right sign in 50 of the 51 of 0.3 eV or more), 0.33 eV (12.1%) in 16 shifts between layers (with the right sign in 16 of the 16 of 0.3 eV or more) and 0.42 eV (42% of a typical shift of 1 eV) in 38 lines counted from another element's or from a metal's Fermi level. Our marks are 25% with nine right signs in ten for each of the first two groups, and 0.5 eV for the third. By those, the first misses. Without GeO₂'s values, whose miss led us to change Ge's PAW file, the first group was 0.29 eV (26.6%) off, and the first misses. 49 more measured values have no calculated one. A measured peak's assignment to a bonding is itself often inferred, and some were measured on another shell, as Ga's and Ge's 3d. Of the shifts in the first two groups, Ga's 6 were 0.39 eV (55%) off, too small. As a test of the frozen core, HSE06's shifts between gas molecules were set against all-electron ΔSCF in PySCF: Ga 2p was, on average over 2 shifts, 0.08 eV (5%) too large. Each value is one atom's, in one small model, and atoms of one bonding differ by a few tenths of an eV in a glass. The core is frozen but for the hole."], "members": [{"member": "a vacancy of N, with F (built at N133), 0.2 Å into the GaN from interface 1: Ga149, 2.5 Å from the defect's centre, with bonds to two N and one Ga", "HSE06": -0.45, "r²SCAN": -0.42, "PBEsol": -0.39}, {"member": "a vacancy of N, with O (built at N133), 1.4 Å into the GaN from interface 1: Ga149, bonded to the added O, with bonds to two N and one O", "HSE06": -0.36, "r²SCAN": -0.37}], "agreement": {"margin": 0.1, "all methods": {"on_each_member's_sign": {"agree": 2, "disagree": 0}, "on_each_pair's_order": {"agree": 0, "disagree": 0, "too_close_to_tell": 1}}, "r²SCAN against HSE06": {"on_each_member's_sign": {"agree": 2, "disagree": 0}, "on_each_pair's_order": {"agree": 0, "disagree": 0, "too_close_to_tell": 1}, "mean_difference": 0.01, "mean_absolute_difference_as_percent_of_the_mean_size": 4.9, "mean_absolute_difference_in_changes_between_members_as_percent_of_their_mean_size": null}}}, {"quantity": "the change that the defect makes in an atom's O 1s binding energy, in eV, with the defect in charge 0", "methods_and_checks": ["XPS binding energies by ΔSCF in VASP 6.6.1, with plane waves to 420 eV and PAW potentials, in the screened hybrid HSE06, the meta-GGA r²SCAN and the GGA PBEsol, each self-consistent. A binding energy is the total energy with one core electron taken from one atom, less the ground state's, with the atoms held. The valence electrons relax about the hole. The hole is spherical and has no spin, and the other core electrons are frozen, so there are no multiplets, spin–orbit splittings, satellites or widths. The structures were relaxed beforehand in our DFT code's HSE06. The runs have the one k-point (¼, ¼, ¼). The electron leaves the cell, and the hole's periodic images are removed by this study's own solution of Komsa and Pasquarello's model, with the layers' calculated optical permittivities. That leaves a lone hole at its nearest interface, with the thick layer on each side going on for ever, and with any layer of under 8.5 Å between them as it is. No layer has free carriers. The defect has the lowest form that a search found near its site, from starts that were built by rule or proposed by learned potentials. It's named as it was built, and its bonds show what it became. Only a few of the added and near atoms have a hole. Most near ones were picked for a bond to an added atom or for the largest change of their potential in our DFT code, so they aren't typical. Each charge has the spin that a search for lower electronic states found in our DFT code, and keeps it with the hole. Of the charges that stayed at the defect, those given are up to three that HSE06 has lowest as the Fermi level crosses the gap of GaN, with the one at its top, and the neutral one of a bare O vacancy. None under −4 was tried, and those over +4 only for some impurities and added protons. The defect's own images are removed by that model too, with static permittivities, and its cell is lined up with the clean stack at the far atoms. Each binding energy is calculated as a difference from the same line in a gas, and put on an absolute scale by the measured O 1s at 539.9 eV in H₂O (as given in Huang, J. Chem. Theory Comput., 20, 7990, 2024). A shift uses no measured value. The valence edge of GaN is its bulk's, at the layer's middle in the clean stack, in each functional's own bands, and a crystal's includes spin–orbit coupling. Its distance from this cell's last filled level is our DFT code's, with r²SCAN's for PBEsol. A measurement from the Fermi level is higher by that level's height over the edge. Against measurements, this study's HSE06 values (r²SCAN's at metals) were off on average by 0.32 eV (28.4%) in 55 shifts of atoms at interfaces or defects (with the right sign in 50 of the 51 of 0.3 eV or more), 0.33 eV (12.1%) in 16 shifts between layers (with the right sign in 16 of the 16 of 0.3 eV or more) and 0.42 eV (42% of a typical shift of 1 eV) in 38 lines counted from another element's or from a metal's Fermi level. Our marks are 25% with nine right signs in ten for each of the first two groups, and 0.5 eV for the third. By those, the first misses. Without GeO₂'s values, whose miss led us to change Ge's PAW file, the first group was 0.29 eV (26.6%) off, and the first misses. 49 more measured values have no calculated one. A measured peak's assignment to a bonding is itself often inferred, and some were measured on another shell, as Ga's and Ge's 3d. Of the shifts in the first two groups, O's 12 were 0.50 eV (32.1%) off. As a test of the frozen core, HSE06's shifts between gas molecules were set against all-electron ΔSCF in PySCF: O 1s was, on average over 15 shifts, 0.02 eV (1%) off. Each value is one atom's, in one small model, and atoms of one bonding differ by a few tenths of an eV in a glass. The core is frozen but for the hole."], "members": [{"member": "a vacancy of N, with F (built at N133), 0.2 Å into the GaN from interface 1: O152, 3.7 Å from the defect's centre, with bonds to one Ga and one Si", "HSE06": -0.79, "r²SCAN": -0.76, "PBEsol": -0.76}, {"member": "a vacancy of N, with O (built at N133), 1.4 Å into the GaN from interface 1: O152, 4.1 Å from the defect's centre, with bonds to one Ga and one Si", "HSE06": -0.91, "r²SCAN": -0.87, "PBEsol": -0.85}], "agreement": {"margin": 0.1, "all methods": {"on_each_member's_sign": {"agree": 2, "disagree": 0}, "on_each_pair's_order": {"agree": 0, "disagree": 0, "too_close_to_tell": 1}}, "r²SCAN against HSE06": {"on_each_member's_sign": {"agree": 2, "disagree": 0}, "on_each_pair's_order": {"agree": 1, "disagree": 0}, "mean_difference": 0.035, "mean_absolute_difference_as_percent_of_the_mean_size": 4.1, "mean_absolute_difference_in_changes_between_members_as_percent_of_their_mean_size": 8.3}, "PBEsol against HSE06": {"on_each_member's_sign": {"agree": 2, "disagree": 0}, "on_each_pair's_order": {"agree": 0, "disagree": 0, "too_close_to_tell": 1}, "mean_difference": 0.045, "mean_absolute_difference_as_percent_of_the_mean_size": 5.3, "mean_absolute_difference_in_changes_between_members_as_percent_of_their_mean_size": 25.0}}}]}